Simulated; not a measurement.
{"formula": "ZnScCrS4", "space_group": "Imma", "property": "electric field gradients and quadrupole couplings", "method": {"name": "r²SCAN", "program": "dft", "known_error": "In our tests on 74 crystals, none a known magnet or with a U, 83 quadrupole couplings lay typically 10% from the measured ones, but small ones can be far off, and in four salts with nearly degenerate d orbitals Fe's Mössbauer splittings were mostly 1.6 to 3 times too large."}, "notes": ["The gradients are for atoms at rest. Vzz is the tensor's principal value of largest size. A coupling is the size of eQVzz/h, for the isotope's tabulated quadrupole moment Q (Stone, IAEA, INDC(NDS)-0833, 2021). A site's number counts its element's sites in the structure's order.", "The gradients are those of the magnetic state, whose order, uneven filling of the orbitals or slight distortion can give a site a gradient or an asymmetry that the structure's symmetry forbids. Where it makes a site's atoms differ, the largest is given. An NQR line leaves out the hyperfine field of that order, which would split it.", "The remaining notes are on the crystal's structure and ground state.", "r²SCAN can choose the wrong magnetic order, or give one to a crystal that really has none."], "caution": "Some of these results are doubtful; see the notes after them.", "structure": {"cell": {"a": 7.238, "b": 7.263, "c": 10.244}, "sites": [["Zn", "4e", 0, 0.25, 0.6281], ["Sc", "4c", 0.25, 0.25, 0.25], ["Cr", "4a", 0, 0, 0], ["S", "8h", 0, 0.0058, 0.237], ["S", "8i", 0.2279, 0.25, 0.9999]], "relaxed_in": "r²SCAN", "starting_structure": "a calculated one from the Alexandria database"}, "values": {"sites": {"Zn": {"Vzz_1e21_V_per_m2": -0.182, "asymmetry": 0.41, "isotope": "67Zn", "quadrupole_coupling_size_MHz": 0.536, "highest_NQR_line_MHz": 0.156}, "Sc": {"Vzz_1e21_V_per_m2": -0.84, "asymmetry": 0.97, "isotope": "45Sc", "quadrupole_coupling_size_MHz": 4.47, "highest_NQR_line_MHz": 0.86}, "Cr": {"Vzz_1e21_V_per_m2": -1.16, "asymmetry": 0.16, "isotope": "53Cr", "quadrupole_coupling_size_MHz": 4.22, "highest_NQR_line_MHz": 2.12}, "S1": {"Vzz_1e21_V_per_m2": 6.09, "asymmetry": 0.8, "isotope": "33S", "quadrupole_coupling_size_MHz": 10.2, "highest_NQR_line_MHz": 5.63}, "S2": {"Vzz_1e21_V_per_m2": -6.29, "asymmetry": 0.58, "isotope": "33S", "quadrupole_coupling_size_MHz": 10.5, "highest_NQR_line_MHz": 5.56}}}, "ground_state": {"method": "r²SCAN", "program": "dft", "energy_above_hull_meV_per_atom": 30, "magnetic_order": "antiferromagnetic"}, "notes_on_the_results": {"notes": ["Where the asymmetry is near 1, Vzz's sign and axis say little.", "The remaining notes are on the crystal's structure and ground state.", "Without a U, the gap in r²SCAN of a compound with moments on an open d shell can be several times too narrow."]}, "run_times": {"this_property": ["r²SCAN single point with electric field gradients (28 atoms, 72 k-points, spin-polarised): 31 s on 16 vCPUs (AMD EPYC)."]}}